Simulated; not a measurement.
{"formula": "V3CrRh6", "space_group": "P2_1/m", "property": "orbital make-up of the electronic states", "method": {"name": "r²SCAN, with Löwdin's projections of the states", "program": "our DFT code", "known_error": "In our tests on 61 crystals, our DFT code and VASP agreed within 0.05 eV on a centre and 1 point on a share nine times in ten, but another choice of orbitals often changes a share by 10 to 60% of itself, and typically moves a centre by 0.1 eV, or by 0.3 for an early metal's d and 0.7 for a metal's p."}, "notes": ["Our DFT code projects the states on free atoms' orbitals, made orthogonal by Löwdin's method, and our own script averages over energy, so counts and shares are approximate.", "A shell's centre is the mean energy of the middle 80% of its filled states, over all its element's atoms, and its marks are the means around their 10% and 90% points. Its count includes its share of the bonds, so a formally empty shell has one too.", "Energies are from the Fermi level, and states are counted down to −12 eV, or −17 for V 3d and Cr 3d. A shell may have gaps between its marks, so its centre is a mean and needn't be a level. Weight in a distant band can pull a mark far out, and the centre too.", "Densities of states are of both spins, and are converged to about 5%, except beside narrow peaks and in dips. Those at the Fermi level are averaged over about 0.1 eV, so beside a steep edge they take in its tail.", "The rest of the states lies in shells that aren't named, such as most elements' outer s, or in no orbital, as between the atoms. Most metals' empty p shells aren't projected on, so their neighbours' counts and shares take in part of that weight.", "The remaining notes are on the crystal's structure and ground state.", "r²SCAN puts the magnetic metals Cr, Fe and Co too low in energy beside many of their compounds, so one that has been made can seem unstable, most of all where that element is among its competing phases.", "A non-collinear magnetic order, of which none was calculated, may be lower.", "r²SCAN can give a metal moments that are too large, or that the real one lacks, and can choose the wrong order."], "caution": "The crystal's structure or ground state is in some doubt; see the notes after the results.", "structure": {"cell": {"a": 7.158, "b": 4.283, "c": 9.372, "beta": 110.04}, "sites": [["V", "2e", 0.0961, 0.25, 0.2269], ["V", "2e", 0.298, 0.25, 0.0295], ["V", "2e", 0.6848, 0.25, 0.6341], ["Cr", "2e", 0.8981, 0.25, 0.4293], ["Rh", "2e", 0.0858, 0.25, 0.7265], ["Rh", "2e", 0.2896, 0.25, 0.5261], ["Rh", "2e", 0.4972, 0.25, 0.3301], ["Rh", "2e", 0.4954, 0.25, 0.831], ["Rh", "2e", 0.7008, 0.25, 0.1317], ["Rh", "2e", 0.8899, 0.25, 0.9289]], "relaxed_in": "r²SCAN", "starting_structure": "a calculated one from the Alexandria database"}, "values": {"filled_shells": {"V 3d": {"electrons_per_atom": 3.8, "centre_eV": -2.01, "lower_mark_eV": -4.7, "upper_mark_eV": -0.3}, "Cr 3d": {"electrons_per_atom": 4.9, "centre_eV": -2.12, "lower_mark_eV": -4.5, "upper_mark_eV": -0.5}, "Rh 4d": {"electrons_per_atom": 8.2, "centre_eV": -3.13, "lower_mark_eV": -5.1, "upper_mark_eV": -1.0}}, "states_at_the_fermi_level_per_eV_per_atom": 0.66, "mean_states_per_eV_per_atom_in_ranges_from_the_fermi_level": {"−1.5 to 0 eV": 1.14, "−0.3 to 0 eV": 0.89, "0 to 0.3 eV": 0.62, "0 to 1.5 eV": 1.01}, "shares_at_the_fermi_level_percent": {"V 3d": 39, "Rh 4d": 38, "Cr 3d": 9, "the rest": 14}, "states_at_the_fermi_level_per_eV_per_atom_of_its_element": {"V 3d": 0.85, "Cr 3d": 0.58, "Rh 4d": 0.42}}, "ground_state": {"method": "r²SCAN", "program": "our DFT code", "energy_above_hull_meV_per_atom": 31, "magnetic_order": "antiferromagnetic"}, "notes_on_the_results": {"notes": ["Within 1.5 eV of the Fermi level the density of states, per eV and atom and averaged over about 0.1 eV, is highest (1.45) at the upper end of that range. Within 1.5 eV of the Fermi level it is lowest (0.62) at +0.10 eV.", "The remaining notes are on the crystal's structure and ground state.", "In its magnetic order, a distortion shifts atoms by up to 0.03 Å, which is averaged out in the structure that is given."]}, "run_times": {"this_property": ["Our DFT code, r²SCAN single point with density of states (40 atoms, 100 k-points, 648-point k-mesh for the density of states, spin-polarised): 9.3 min on 16 vCPUs (AMD EPYC)."]}}